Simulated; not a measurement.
{"formula": "AlS", "space_group": "P6_3/mmc", "property": "relaxed structure and formation energy", "method": {"name": "r²SCAN+rVV10", "program": "dft", "known_error": "On layered crystals in our tests, it missed measured formation enthalpies by 0.08 eV per atom and volumes by 1.9% on average. Its competing phases and elements may have used any of our builds. Put on one zero, their energies agreed within 0.13 meV per atom in nine of ten, but about one magnetic run in fifty ended in another state."}, "notes": ["A learned potential took the relaxation's first steps, and DFT finished it. No distortion of lower symmetry was looked for, except any that an order of spins or orbitals brings, so the crystal may be unstable against one.", "The hull is built from a list of measured and predicted phases of these elements, in the same method. Most of those were relaxed by a learned potential and then loosely by DFT, which in a few left the potential's cell as it was.", "The formation energy is relative to fcc Al and orthorhombic S₈.", "The gap in r²SCAN+rVV10 is typically 20 to 30% too narrow, by our tests."], "structure": {"cell": {"a": 3.563, "c": 15.902}, "sites": [["Al", "4f", "1/3", "2/3", 0.1685], ["S", "4f", "1/3", "2/3", 0.6026]], "relaxed_in": "r²SCAN+rVV10", "before_relaxation": {"source": "a guess, made by putting other elements into another crystal's structure, and relaxing or resizing it with learned potentials", "space_group": "P6_3/mmc", "cell": {"a": 3.589, "c": 17.403}, "sites": [["Al", "4f", "1/3", "2/3", 0.1759], ["S", "4f", "1/3", "2/3", 0.6163]]}}, "values": {"formation_energy_eV_per_atom": -1.011, "energy_above_hull_meV_per_atom": 39, "cohesive_energy_eV_per_atom": 4.42, "band_gap_eV": 1.69, "gap_is_direct": false, "least_direct_gap_eV": 2.72, "density_g_per_cm3": 2.24, "volume_Å3_per_atom": 21.86, "magnetic_order": "none", "dimensions_of_bonding": 2, "is_polar": false, "nearest_neighbours_Å": {"Al–S": 2.31}, "neighbours": {"Al": "3 S at 2.31 Å and 1 Al at 2.59 Å [AlS₃, with angles of 101°]", "S": "3 Al at 2.31 Å"}, "lowest_mixture_of_other_formulas": [{"formula": "Al2S3", "space_group": "I4_1/amd", "share_of_atoms": 0.833, "formation_energy_eV_per_atom": -1.26, "structure_is_from": "the Materials Project"}, {"formula": "Al", "share_of_atoms": 0.167}], "energy_above_that_mixture_meV_per_atom": 39}, "notes_on_the_results": {"notes": ["Through its 3 S, Al shares corners with 6 Al (Al–S–Al 101°).", "The strongest bonds, judged by their lengths, form layers, and the shortest contact between those is S–S at 3.86 Å.", "Another structure of this formula, one built by analogy with a form of GaS, in space group R-3m, lies 9 meV per atom above the crystal.", "No moments survive from a start with parallel spins.", "The band gap is indirect, from a point near k = (0.06, 0, 0) to M. The least direct gap lies at a point near k = (0.42, 0, 0). Here k is in the reciprocal axes of the conventional cell."]}, "run_times": {"relaxation_and_ground_state": ["The learned potential PET-MAD, first guess at the structure, which DFT may not use (8 atoms): 12 s on 4 vCPUs (AMD EPYC).", "r²SCAN+rVV10 single point (8 atoms, 98 k-points, spin-polarised): 9 s on 4 vCPUs (Intel Xeon).", "r²SCAN+rVV10 relaxation (8 atoms, 98 k-points, 7 steps): 12 s on 4 vCPUs (Intel Xeon).", "r²SCAN+rVV10 relaxation (8 atoms, 363 k-points, 4 steps): 9 s on 16 vCPUs (Intel Xeon).", "r²SCAN+rVV10 single point with band energies, 2 runs (8 atoms, 98 k-points): 10 s (bands at 53 k-points) and 10 s (bands at 25 k-points) on 4 vCPUs (Intel Xeon).", "Together these used 5.9 vCPU-minutes."]}}